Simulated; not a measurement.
{"formula": "RbLa2AuS4", "space_group": "Cmcm", "property": "electric field gradients and quadrupole couplings", "method": {"name": "r²SCAN+rVV10", "program": "dft", "known_error": "These runs use's own PAW data, which differ from the ground state's."}, "notes": ["The gradients are for atoms at rest. Vzz is the tensor's principal value of largest size. A coupling is the size of eQVzz/h, for the isotope's tabulated quadrupole moment Q (Stone, IAEA, INDC(NDS)-0833, 2021). A site's number counts its element's sites in the structure's order.", "Spin–orbit coupling is left out, which can move the gradients at and beside Au. In our tests it moved some heavy elements' by next to nothing, and Bi's in Bi₂Se₃ by over half.", "The remaining notes are on the crystal's structure and ground state.", "The gap in r²SCAN+rVV10 is typically 20 to 30% too narrow, by our tests."], "caution": "Some of these results are doubtful; see the notes after them.", "values": {"sites": {"Rb": {"Vzz_1e21_V_per_m2": 0.86, "asymmetry": 0.56, "isotope": "87Rb", "quadrupole_coupling_size_MHz": 2.79, "highest_NQR_line_MHz": 1.47}, "La": {"Vzz_1e21_V_per_m2": 3.29, "asymmetry": 0.5, "isotope": "139La", "quadrupole_coupling_size_MHz": 16.4, "highest_NQR_line_MHz": 3.42}, "Au": {"Vzz_1e21_V_per_m2": -8.47, "asymmetry": 0.66, "Vzz_axis": "along a", "isotope": "197Au", "quadrupole_coupling_size_MHz": 112, "highest_NQR_line_MHz": 59.9}, "S1": {"Vzz_1e21_V_per_m2": 1.02, "asymmetry": 0.17, "isotope": "33S", "quadrupole_coupling_size_MHz": 1.7, "highest_NQR_line_MHz": 0.856}, "S2": {"Vzz_1e21_V_per_m2": 9.22, "asymmetry": 0.88, "isotope": "33S", "quadrupole_coupling_size_MHz": 15.5, "highest_NQR_line_MHz": 8.67}, "S3": {"Vzz_1e21_V_per_m2": 7.01, "asymmetry": 0.11, "isotope": "33S", "quadrupole_coupling_size_MHz": 11.8, "highest_NQR_line_MHz": 5.89}}}, "structure": {"cell": {"a": 4.211, "b": 14.192, "c": 14.394}, "sites": [["Rb", "4c", 0, 0.114, 0.25], ["La", "8f", 0, 0.3672, 0.0641], ["Au", "4c", 0, 0.8434, 0.25], ["S", "4a", 0, 0, 0], ["S", "4c", 0, 0.4399, 0.25], ["S", "8f", 0, 0.2631, 0.6081]], "relaxed_in": "r²SCAN+rVV10", "starting_structure": "a calculated one from the Alexandria database"}, "ground_state": {"method": "r²SCAN+rVV10", "program": "dft", "energy_above_hull_meV_per_atom": 46, "magnetic_order": "none"}, "notes_on_the_results": {"notes": ["By Löwdin's projections in the DFT code, Au's d orbitals hold 9.70 electrons, and dxy + dx²−y² − (dxz + dyz)/2 − dz² is −0.01, with z along the axis of Vzz. These counts move charge from anions to cations, so they compare only between sites with like neighbours, and to about 0.03 electron. A positive imbalance makes Vzz more positive, but uneven p orbitals, which aren't counted, often outweigh it.", "The gradient at Au is less sure than the known error says. Those of linear gold(I) were 11 to 38% too small, and those of square-planar gold(III) up to 1.9 mm/s off, most of all where the measured one is near zero.", "Where the asymmetry is near 1, Vzz's sign and axis say little."]}, "run_times": {"this_property": ["r²SCAN+rVV10 single point with electric field gradients (16 atoms, 96 k-points): 42 s on 4 vCPUs (Intel Xeon).", "r²SCAN+rVV10 single point (16 atoms, 96 k-points): 16 s on 16 vCPUs (Intel Xeon).", "Together these used 7.1 vCPU-minutes."]}}